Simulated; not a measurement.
{"material": "amorphous SiO₂/largely crystalline HfO₂ with an oxide layer of 75% Be and 25% Sc", "family": "dipole layers between amorphous silica and largely crystalline hafnia", "design": {"dopant": "Sc", "codopant": "Be", "share": 75}, "added_cations_1e14_per_cm2": {"Be": 5.44, "Sc": 1.81}, "method": "Learned potentials made this structure. NEP89 quenched the two films, and PET-MAD relaxed them, and then, with every mass set to 25 u, melted the middle of the stack at 5000 K, held it at 3200 K for 4.5 ps, cooled it to 1400 K in 9 ps and then to 100 K, and relaxed it. r²SCAN at 500 eV (PAW, Γ point, dipole correction) then relaxed it for up to 12 steps, towards 0.12 eV/Å. Atoms tagged 0 stayed where the potentials put them, and those tagged 2 moved as one body. The undoped stacks' and crystalline oxides' values were calculated beforehand in the DFT code, with the same PAW files. A threshold shift is the vacuum step of a blank, which is the same stack with a layer of HfO₂, less this stack's.", "check_against_measurements": "This method missed its check: for six elements, differences between mean shifts were 0.32 V off, where 0.25 was allowed and predicting no change gives 0.44. That supports a large change's direction, and not its size. The other quantities are unchecked. No measured shift was compared for Be. Measured with Sc alone, in other stacks: −0.05 V for a whole film of its oxide, with fixed charge taken out (Adachi et al., ECS Transactions 11(4), 157, 2007).", "limits": "There is no silicon channel, gate metal or fixed charge, and the layer was put at the interface by hand. The potentials have no explicit long-range electrostatics. PET-MAD's energies favour large dipoles more than r²SCAN's do, so it probably exaggerates differences between layers. The slab's free faces can set its gap. The melt's height is fixed by an assumed volume for each oxide, which the added thickness mostly repeats.", "note": "This is one small glass. Its step scatters from glass to glass by 0.6 to 1.2 V, depending on the layer, so only the mean of many is a prediction. A state's shares are as the DFT code divides it among the atoms, and another division would give other shares.", "zero_of_the_shifts": "The blank only adds HfO₂ to HfO₂, which should shift nothing, yet its vacuum step lies 0.26 ± 0.05 V from that of the stack with no layer, for an unknown cause. So the zero of these shifts is unsure by about that much, and those from the blank were mostly more negative than the measured ones.", "threshold_shift_of_all_cells_V": {"mean": 0.051, "standard_error": 0.065, "cells": 128, "mean_from_the_stack_with_no_layer": 0.316}, "r2SCAN": {"vacuum_step_hafnia_less_silica_eV": -2.262, "slab_gap_eV": 3.972, "highest_filled_state_shares": {"O": 0.96, "Si": 0.03, "Hf": 0.0, "Be": 0.0, "Sc": 0.01}, "lowest_empty_state_shares": {"O": 0.39, "Si": 0.0, "Hf": 0.61, "Be": 0.0, "Sc": 0.0}, "threshold_shift_V": 0.401, "largest_force_left_eV_per_angstrom": 0.414, "dopants": {"Be": {"effective_coordination_number": 3.17, "oxygen_bond_angstrom": 1.58, "share_of_its_oxygens_on_Si": 0.35, "share_of_its_oxygens_on_Hf": 0.71}, "Sc": {"effective_coordination_number": 4.46, "oxygen_bond_angstrom": 2.082, "share_of_its_oxygens_on_Si": 0.5, "share_of_its_oxygens_on_Hf": 0.38}}, "Si_O_Si_bridges": 43, "oxygens_on_one_Si": 10, "O_O_bonds": 0}, "structure_from_the_learned_potentials": {"cell_angstrom": [10.5, 10.5, 28.0], "elements": "O O O O Si O Si O O O O O Si O O Si Si Si O Si Si O O O Si O Si O O Si O O O Si O O O O O Si Si O O Si O O O O O Si Si O O O O O O Si Si O Si O O O Si Si O O Si O O Si O Hf Hf O O O O O O O O O O O O Hf O O Hf Hf O O O Hf Hf O O Hf O Hf Hf O Hf Hf Hf Hf O O Hf O Hf O O O O O O O O O O Hf O O O O Hf Hf Hf Hf O O O O Hf O Hf O O Hf O O Be Be Be Sc O O O O O Be O O O Be Be Sc O", "tags": "01001111001000010100011011110001001000001110110010001011111100011010110121211222221112211222122211121112112111222212111121112122211212222221211111111111111111111", "positions_angstrom": [[7.958, 3.794, 7.732], [6.122, 8.393, 10.086], [5.118, 6.359, 5.432], [9.864, 5.05, 6.181], [2.868, 9.76, 9.626], [0.728, 2.854, 9.813], [3.001, 4.698, 11.111], [5.994, 10.143, 11.921], [9.252, 0.925, 7.883], [0.346, 1.408, 5.75], [4.516, 4.416, 11.656], [6.62, 9.999, 7.746], [1.799, 3.466, 8.694], [5.679, 4.941, 7.52], [5.818, 0.955, 5.573], [1.813, 7.508, 11.127], [1.825, 1.175, 6.428], [6.099, 8.535, 11.706], [1.164, 7.209, 6.638], [4.845, 2.131, 6.123], [5.746, 4.946, 5.888], [6.334, 3.799, 9.766], [6.232, 2.348, 11.792], [1.703, 10.051, 6.433], [0.964, 1.448, 10.631], [4.862, 7.862, 12.512], [8.063, 6.287, 11.914], [7.018, 5.023, 11.955], [5.318, 7.782, 7.761], [0.31, 5.913, 7.212], [3.46, 8.271, 6.087], [0.843, 4.073, 14.889], [8.858, 8.914, 8.912], [5.643, 9.071, 8.695], [2.734, 8.832, 10.948], [2.117, 8.838, 8.512], [7.311, 4.863, 5.423], [4.976, 3.59, 5.371], [1.847, 2.175, 7.716], [2.095, 8.552, 6.913], [9.513, 7.5, 9.511], [1.959, 4.383, 12.353], [7.738, 0.629, 10.208], [9.296, 1.217, 6.254], [2.658, 6.217, 10.623], [3.03, 3.866, 9.673], [4.357, 10.012, 9.012], [9.771, 6.56, 8.238], [8.502, 6.593, 10.382], [6.4, 3.652, 8.204], [5.002, 7.804, 6.161], [8.697, 2.614, 5.677], [0.381, 7.692, 10.372], [8.28, 0.032, 5.704], [10.264, 0.38, 10.253], [7.9, 0.868, 12.99], [3.497, 6.392, 14.292], [9.006, 0.068, 9.274], [6.991, 0.902, 11.644], [1.51, 7.286, 12.7], [6.719, 10.214, 6.108], [3.318, 1.574, 5.85], [5.481, 2.404, 7.633], [1.207, 1.714, 12.197], [7.473, 1.486, 14.429], [8.514, 4.124, 6.235], [2.287, 0.706, 9.981], [6.064, 8.851, 5.484], [6.019, 3.909, 11.327], [7.374, 7.73, 12.327], [1.253, 4.799, 7.945], [4.457, 7.704, 14.068], [6.316, 2.405, 20.805], [8.964, 9.563, 18.571], [7.78, 2.403, 22.198], [10.031, 2.408, 16.818], [10.249, 4.015, 18.897], [1.063, 5.906, 20.808], [1.063, 9.41, 20.805], [1.066, 2.409, 20.815], [9.038, 9.419, 20.607], [3.827, 7.659, 22.564], [7.632, 0.593, 18.536], [0.128, 5.989, 17.216], [7.707, 4.088, 19.122], [6.633, 4.151, 22.627], [3.79, 9.42, 20.608], [1.072, 0.827, 16.958], [2.383, 4.218, 18.762], [3.825, 4.157, 22.574], [5.203, 7.654, 21.098], [7.785, 5.902, 22.196], [9.306, 5.919, 12.86], [1.388, 7.658, 22.617], [9.041, 2.406, 20.616], [5.197, 0.656, 21.097], [6.504, 4.421, 17.568], [7.236, 6.42, 18.071], [2.415, 7.602, 18.315], [10.447, 0.659, 21.1], [4.939, 0.772, 18.896], [6.013, 7.7, 17.051], [3.577, 9.45, 18.421], [6.638, 7.654, 22.623], [3.571, 5.823, 18.362], [6.145, 0.875, 17.107], [7.785, 9.407, 22.194], [3.511, 2.479, 18.522], [10.211, 0.668, 18.885], [4.859, 2.554, 16.929], [2.535, 5.906, 22.194], [6.312, 9.405, 20.808], [2.534, 2.407, 22.202], [9.073, 4.158, 22.571], [4.949, 4.175, 18.972], [1.381, 0.656, 22.626], [2.213, 9.498, 16.684], [5.087, 5.811, 16.918], [2.65, 5.327, 16.548], [7.374, 2.568, 17.07], [9.072, 0.655, 22.572], [9.971, 7.758, 18.847], [3.714, 3.571, 14.675], [9.054, 5.722, 18.472], [6.63, 0.656, 22.623], [3.223, 8.817, 14.328], [3.823, 0.659, 22.57], [1.384, 4.16, 22.629], [10.45, 7.659, 21.095], [8.828, 2.422, 18.544], [0.873, 7.826, 16.978], [10.449, 4.155, 21.103], [5.694, 7.766, 15.075], [9.04, 5.908, 20.611], [9.077, 7.66, 22.564], [3.792, 5.904, 20.611], [2.534, 9.41, 22.192], [3.79, 2.411, 20.616], [5.197, 4.152, 21.102], [1.001, 7.288, 15.099], [6.314, 5.902, 20.812], [1.017, 4.155, 17.011], [4.904, 7.729, 18.855], [5.868, 1.624, 14.901], [2.159, 7.581, 14.104], [2.533, 9.936, 15.146], [3.417, 5.067, 15.181], [1.91, 2.715, 13.764], [2.169, 2.489, 16.96], [5.024, 9.592, 16.989], [8.453, 4.687, 16.684], [7.798, 0.312, 15.566], [10.065, 9.595, 16.705], [8.584, 9.629, 16.036], [8.282, 2.835, 14.621], [7.765, 8.793, 17.068], [2.402, 0.649, 18.578], [8.663, 3.277, 16.002], [4.738, 2.652, 15.315], [0.55, 5.629, 13.563], [1.818, 0.794, 15.014]]}, "structure_after_r2SCAN": {"cell_angstrom": [10.5, 10.5, 28.0], "elements": "O O O O Si O Si O O O O O Si O O Si Si Si O Si Si O O O Si O Si O O Si O O O Si O O O O O Si Si O O Si O O O O O Si Si O O O O O O Si Si O Si O O O Si Si O O Si O O Si O Hf Hf O O O O O O O O O O O O Hf O O Hf Hf O O O Hf Hf O O Hf O Hf Hf O Hf Hf Hf Hf O O Hf O Hf O O O O O O O O O O Hf O O O O Hf Hf Hf Hf O O O O Hf O Hf O O Hf O O Be Be Be Sc O O O O O Be O O O Be Be Sc O", "tags": "01001111001000010100011011110001001000001110110010001011111100011010110121211222221112211222122211121112112111222212111121112122211212222221211111111111111111111", "positions_angstrom": [[7.958, 3.794, 7.732], [6.249, 8.457, 10.046], [5.118, 6.359, 5.432], [9.864, 5.05, 6.181], [2.867, 9.769, 9.608], [0.72, 2.862, 9.805], [3.048, 4.725, 11.043], [6.128, 10.171, 11.965], [9.252, 0.925, 7.883], [0.346, 1.408, 5.75], [4.552, 4.465, 11.599], [6.62, 9.999, 7.746], [1.799, 3.466, 8.694], [5.679, 4.941, 7.52], [5.818, 0.955, 5.573], [1.83, 7.51, 11.047], [1.825, 1.175, 6.428], [6.237, 8.578, 11.653], [1.164, 7.209, 6.638], [4.845, 2.131, 6.123], [5.746, 4.946, 5.888], [6.38, 3.835, 9.761], [6.251, 2.369, 11.753], [1.703, 10.051, 6.433], [0.948, 1.432, 10.578], [4.956, 7.829, 12.289], [8.104, 6.296, 11.902], [7.034, 5.055, 11.982], [5.318, 7.782, 7.761], [0.31, 5.913, 7.212], [3.46, 8.271, 6.087], [0.787, 3.925, 14.777], [8.858, 8.914, 8.912], [5.643, 9.071, 8.695], [2.728, 8.852, 10.935], [2.117, 8.838, 8.512], [7.311, 4.863, 5.423], [4.976, 3.59, 5.371], [1.847, 2.175, 7.716], [2.095, 8.552, 6.913], [9.509, 7.505, 9.496], [2.007, 4.383, 12.281], [7.704, 0.655, 10.099], [9.296, 1.217, 6.254], [2.685, 6.229, 10.526], [3.049, 3.844, 9.65], [4.357, 10.012, 9.012], [9.771, 6.56, 8.238], [8.52, 6.573, 10.367], [6.4, 3.652, 8.204], [5.002, 7.804, 6.161], [8.697, 2.614, 5.677], [0.385, 7.701, 10.34], [8.28, 0.032, 5.704], [10.242, 0.374, 10.241], [8.17, 0.995, 12.741], [3.667, 6.312, 14.055], [8.995, 0.063, 9.246], [7.063, 0.955, 11.565], [1.547, 7.23, 12.614], [6.719, 10.214, 6.108], [3.318, 1.574, 5.85], [5.481, 2.404, 7.633], [1.226, 1.665, 12.141], [7.859, 1.628, 14.204], [8.514, 4.124, 6.235], [2.272, 0.713, 9.923], [6.064, 8.851, 5.484], [6.055, 3.939, 11.312], [7.492, 7.773, 12.31], [1.253, 4.799, 7.945], [4.593, 7.639, 13.842], [6.729, 2.429, 20.52], [9.289, 9.66, 18.307], [8.193, 2.427, 21.913], [10.39, 2.213, 16.519], [10.666, 3.977, 18.716], [1.476, 5.93, 20.523], [1.476, 9.434, 20.52], [1.478, 2.432, 20.53], [9.451, 9.442, 20.322], [4.24, 7.683, 22.279], [8.025, 0.706, 18.26], [0.794, 6.013, 17.347], [8.108, 4.245, 18.851], [7.046, 4.175, 22.342], [4.203, 9.444, 20.324], [1.413, 0.791, 16.787], [2.791, 4.189, 18.578], [4.238, 4.181, 22.29], [5.616, 7.678, 20.813], [8.198, 5.926, 21.912], [9.351, 5.924, 12.842], [1.801, 7.682, 22.332], [9.454, 2.43, 20.331], [5.61, 0.68, 20.812], [6.886, 4.522, 17.324], [7.81, 6.42, 17.387], [2.876, 7.61, 18.069], [10.86, 0.682, 20.815], [5.353, 0.74, 18.65], [6.36, 7.736, 16.719], [4.001, 9.453, 18.165], [7.051, 7.677, 22.338], [3.897, 5.779, 18.082], [6.505, 0.864, 16.807], [8.198, 9.431, 21.909], [3.865, 2.418, 18.258], [10.616, 0.664, 18.627], [4.967, 2.238, 16.571], [2.948, 5.93, 21.909], [6.725, 9.429, 20.523], [2.947, 2.431, 21.917], [9.486, 4.181, 22.286], [5.359, 4.157, 18.638], [1.794, 0.679, 22.341], [2.54, 9.479, 16.47], [5.426, 5.854, 16.675], [2.994, 5.184, 16.282], [7.476, 2.673, 16.933], [9.485, 0.679, 22.287], [10.292, 7.831, 18.558], [3.901, 3.468, 14.395], [9.501, 5.76, 18.23], [7.043, 0.68, 22.338], [3.353, 8.725, 14.126], [4.236, 0.682, 22.286], [1.797, 4.183, 22.344], [10.863, 7.682, 20.81], [9.147, 2.539, 18.172], [1.22, 7.869, 16.827], [10.862, 4.179, 20.818], [5.869, 7.748, 14.792], [9.453, 5.932, 20.326], [9.49, 7.683, 22.279], [4.205, 5.927, 20.326], [2.947, 9.434, 21.907], [4.203, 2.434, 20.331], [5.61, 4.176, 20.817], [1.186, 7.156, 15.014], [6.727, 5.925, 20.527], [1.306, 4.134, 16.881], [5.413, 7.791, 18.586], [6.261, 1.767, 14.624], [2.294, 7.482, 13.966], [2.806, 9.911, 14.94], [3.675, 4.962, 14.893], [2.056, 2.613, 13.628], [2.433, 2.48, 16.803], [5.336, 9.608, 16.658], [9.349, 4.427, 16.592], [8.179, 0.435, 15.315], [10.386, 9.625, 16.44], [8.929, 9.724, 15.786], [8.721, 2.935, 14.37], [8.03, 8.952, 16.804], [2.796, 0.612, 18.372], [9.753, 3.374, 15.4], [4.965, 2.549, 15.025], [0.618, 5.572, 13.432], [2.147, 0.786, 14.8]]}, "run_times": ["melt and quench of 2 cells with the learned potential PET-MAD, 64 runs (161 atoms): 1,920 to 4,810 s each on 4 vCPUs (AMD EPYC, Intel Xeon).", "r²SCAN relaxation, 128 runs (161 atoms): 111 to 1,269 s each on 16 vCPUs (AMD EPYC, Intel Xeon).", "HSE06 single point, 4 runs (161 atoms): 605 to 812 s each on 16 vCPUs (AMD EPYC, Intel Xeon)."]}